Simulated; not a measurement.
{"step": "SiH3CH3* → SiH2CH3* + H*", "face": "ScSi(010)", "about": "Part of a network of reactions for the thermal atomic layer deposition of ScSi on itself. The slab was cut from the crystal at rev-vdW-DF2's lattice (a = 3.975, b = 9.870, c = 3.658 Å), and is 7.6 Å thick, with its lowest 50% of atoms held and Sc and Si outermost. In rev-vdW-DF2 it had the lowest surface energy of 26 endings of 9 low-index faces that aren't polar, each in its smallest cell, at chemical potentials midway between those of the film's equilibria with its two neighbouring solids. In rev-vdW-DF2's tests of this slab with Cl, CO and an adatom, a finer k-mesh than the energies' moved an energy of adsorption by up to 0.01 eV (0.6%), a wider cell (where the site was the same) by 0.007 eV (0.3%), and more held layers by 0.02 eV (1.1%), where the percentages are of those energies' mean size. Its low work function can bring the program's warning of density in the vacuum, but 7.5 Å more vacuum moved the energies of HN(CH₃)₂, CH₃ and Br by at most 0.001 eV (0.1% of their binding).", "method": "Plane-wave PAW DFT in our DFT code. rev-vdW-DF2 made the structures and vibrations, from starts that learned potentials proposed, and r²SCAN+rVV10, optB88-vdW and RPBE are single points on those structures. optB88-vdW is close kin to rev-vdW-DF2, so their agreement shows little, and RPBE has no dispersion, so it binds large fragments too weakly. A star marks what is adsorbed. Each fragment is alone in its cell on a clean face, where a film that grows is crowded and rough. Energies are electronic, with no zero-point energy unless they say so. The slab is Sc32Si32, with its lowest 32 atoms held, in a cell of 1.16 nm² by 25 Å, with a dipole correction. Its k-mesh is 2×2 shifted for structures and 3×3 for energies, which are extrapolated from a Gaussian smearing of 0.2 eV. Each energy had a search for lower electronic states. rev-vdW-DF2's also tested for a magnet, and the other methods have spin only where it found one. Wavenumbers are with the slab held still, so by the reduced mass the stretch of a bond to one of its atoms is too low, by up to about half where that atom is much the lighter. Reactants and products are each at their lowest found, and apart, from runs that aren't among those timed here. For a metal complex that any cycle doses, a whole silane, H2, O2, O3 and N2O, that is only among the forms in which it lands from the gas. Free molecules and solids were relaxed in rev-vdW-DF2 too, in cells and meshes of their own, and each method has one cutoff for them and the slab. Atoms count as bonded within 1.22 times the sum of their covalent radii plus 0.1 Å, and hollows of different stacking aren't told apart.", "search": "The learned potential PET-MAD began 18 scans and 40 guesses with the bonds half made, and refined the lowest, which it also tried at 24 other places. Another learned potential climbed from 32 copies of the lowest tops. DFT tried 2 of the lowest paths, and a lower one may exist. Moves between sites and conformers are taken to be faster than the step. One calculator jumped between all these structures, which is the likely cause of any warning on its trajectory's energy.", "known_errors": ["Against 15 barriers of small molecules on Ru, Rh, Ir and NiAl, derived from measurements (three are those of functionals that match molecular beams, one of them RPBE), the mean absolute error was 0.41 eV (46% of the mean size) in rev-vdW-DF2, 0.50 (55%) in r²SCAN+rVV10, 0.35 (39%) in optB88-vdW and 0.16 (18%) in RPBE. On average rev-vdW-DF2 put the 7 from the gas 0.56 eV (77%) too low, the 5 splittings on the surface 0.29 eV (31%) too low and the 3 recombinations 0.28 eV (22%) too high. In rev-vdW-DF2, 29 differences between them of over 0.2 eV (0.87 on average) were 58% off, and 86% had the right sign. So rev-vdW-DF2 missed our pass mark (0.2 eV and 25%, with differences under 50% off and 85% right in sign). RPBE met it. Trends between faces are barely tested. No measured case had a halogen, a precursor or a large ligand, or was on Mo or a silicide.", "A random 162 steps were searched again on PET-MAD alone, about three times as hard and from another seed. In rev-vdW-DF2 its top was over 0.1 eV lower (about 14% of a typical barrier) in 24, and that much higher in 11. Only 10 of the lower ones were converged saddles that lead to the products, and those were at most 0.5 eV lower.", "As a test of the program alone, VASP made r²SCAN+rVV10 single points on the same structures for 1099 steps of smaller fragments without spin. Its barriers differed from our DFT code's by a mean 0.004 eV (0.6% of their mean size), and by at most 0.03."], "outcome": "The top is a saddle that was converged on DFT's forces, with a negative curvature along its mode. DFT relaxations from its two sides gave the structures before and after it. Those could stop at 0.05 eV/Å, so either may be a shelf and no true minimum.", "top_above_the_reactants_eV": {"rev-vdW-DF2": 0.18, "r²SCAN+rVV10": 0.23, "optB88-vdW": 0.2, "RPBE": 0.23, "range": "0.05 eV, 24% of their mean size (0.05 eV without RPBE)"}, "top_above_the_free_molecule_eV": {"rev-vdW-DF2": -0.91, "r²SCAN+rVV10": -0.94, "optB88-vdW": -0.93, "RPBE": -0.25, "range": "0.69 eV, 91% of their mean size (0.03 eV without RPBE)", "signs": "agree"}, "reaction_energy_eV": {"rev-vdW-DF2": -0.19, "r²SCAN+rVV10": -0.18, "optB88-vdW": -0.23, "RPBE": -0.3, "range": "0.12 eV, 53% of their mean size (0.05 eV without RPBE)", "signs": "agree"}, "rates": {"about": "By transition-state theory, at kT/h over the highest in free energy of the top and the two sides, with no tunnelling, diffusion or count of equivalent paths. Where two fragments meet, a constant is per site, and is to be multiplied by both coverages. The adsorbate's atoms vibrate harmonically on a rigid slab, with imaginary modes and those under 50 cm⁻¹ raised to that, which understates the entropy of what is loosely bound.", "°C": [200, 300, 400], "forward": {"rev-vdW-DF2_zero_point_change_to_the_top_eV": -0.09, "rev-vdW-DF2_prefactor_over_the_top_at_300_°C_per_s": "3.5e+12", "log10_rate_constant_per_s": {"rev-vdW-DF2": [11.5, 11.8, 11.9], "r²SCAN+rVV10": [11.0, 11.3, 11.6], "optB88-vdW": [11.4, 11.6, 11.8], "RPBE": [11.1, 11.4, 11.6], "range": [0.5, 0.5, 0.3], "range_without_RPBE": [0.5, 0.5, 0.3]}}, "backward": {"rev-vdW-DF2_zero_point_change_to_the_top_eV": -0.05, "rev-vdW-DF2_prefactor_over_the_top_at_300_°C_per_s": "4.2e+12", "log10_rate_constant_per_s": {"rev-vdW-DF2": [9.2, 9.8, 10.3], "r²SCAN+rVV10": [8.8, 9.5, 10.0], "optB88-vdW": [8.5, 9.3, 9.8], "RPBE": [7.5, 8.5, 9.1], "range": [1.7, 1.3, 1.2], "range_without_RPBE": [0.7, 0.5, 0.5]}}, "from_the_gas": {"about": "Of an ideal gas that is trapped at every collision, and then either leaves or takes this step, on 15 sites a nm².", "collisions_per_site_and_s_at_10_Pa": [12000.0, 11000.0, 10000.0], "log10_chance_per_collision": {"rev-vdW-DF2": [0.0, 0.0, 0.0], "r²SCAN+rVV10": [0.0, 0.0, 0.0], "optB88-vdW": [0.0, 0.0, 0.0], "RPBE": [-0.3, -0.6, -0.9], "range": [0.3, 0.6, 0.9], "range_without_RPBE": [0.0, 0.0, 0.0]}}}, "in_rev-vdW-DF2": {"apart": {"SiH3CH3*": "Si to 2 Sc; H to 1 Sc (×2)", "SiH2CH3*": "Si to 2 Sc; H to 1 Sc", "H*": "H to 2 Sc"}, "along_the_path": {"before": {"eV_against_the_top_on_the_structures_mesh": -0.16, "parting_Si5–H8_Å": 1.66, "bonded": "Si to 2 Sc; H to 1 Sc (×2)"}, "top": {"eV_against_the_top_on_the_structures_mesh": 0.0, "parting_Si5–H8_Å": 2.1, "bonded": "Si to 2 Sc; H to 1 Sc (×2)"}, "after": {"eV_against_the_top_on_the_structures_mesh": -0.09, "parting_Si5–H8_Å": 2.96, "bonded": "Si to 2 Sc; H to 1 Sc; H to 2 Sc"}}, "at_the_top": {"bonds_to_the_slab_Å": {"Si5–Sc(s)": [2.79, 2.82], "H6–Sc(s)": [2.04], "H8–Sc(s)": [2.02]}, "own_bonds_Å": {"C1–H2": 1.11, "C1–H3": 1.1, "C1–H4": 1.1, "C1–Si5": 1.91, "Si5–H6": 1.62, "Si5–H7": 1.52}, "bader_charge_e": -1.1, "bader_charges_e": {"C1": -0.67, "H2": -0.06, "H3": 0.01, "H4": -0.0, "Si5": 1.54, "H6": -0.7, "H7": -0.66, "H8": -0.56}, "work_function_eV": {"clean": 2.93, "with_it": 3.47}, "d_band_centre_of_the_bonded_atoms_when_clean_eV": 1.38, "largest_move_of_a_slab_atom_Å": 0.23, "wavenumbers_cm-1": "239i 52 81 151 179 205 218 456 596 644 659 720 788 809 1087 1136 1198 1399 1404 1502 1980 2838 2971 3012", "structure_Å": "C1 0.00 0.00 2.96; H2 0.65 0.56 2.25; H3 0.64 -0.28 3.81; H4 -0.79 0.67 3.33; Si5 -0.74 -1.54 2.10; H6 -2.30 -1.07 2.09; H7 -0.93 -2.56 3.21; H8 1.22 -1.93 1.49; Sc(s) -2.56 -0.73 0.10; Sc(s) 0.37 -3.19 0.15"}}, "run_times": ["a search for a fragment's poses with the learned potential PET-MAD (72 atoms): 148 s on 16 vCPUs (AMD EPYC).", "a search for a step's saddles with the learned potential PET-MAD (72 atoms): 638 s on 16 vCPUs (Intel Xeon).", "rev-vdW-DF2 search for a saddle and its ends in our DFT code, with the learned potential PET-MAD choosing the steps (72 atoms): 721 s on 16 vCPUs (Intel Xeon).", "rev-vdW-DF2 relaxation of a slab in our DFT code (64 atoms): 66 s on 16 vCPUs (Intel Xeon).", "rev-vdW-DF2 single point on a slab in our DFT code, with a search for lower electronic states, 3 runs (64 to 72 atoms): 26 to 242 s each on 16 vCPUs (AMD EPYC, Intel Xeon).", "r²SCAN+rVV10 single point on a slab in our DFT code, with a search for lower electronic states, 2 runs (64 to 72 atoms): 99 to 190 s each on 16 vCPUs (AMD EPYC).", "optB88-vdW single point on a slab in our DFT code, with a search for lower electronic states, 2 runs (64 to 72 atoms): 34 to 36 s each on 16 vCPUs (AMD EPYC).", "RPBE single point on a slab in our DFT code, with a search for lower electronic states, 2 runs (64 to 72 atoms): 32 to 48 s each on 16 vCPUs (AMD EPYC, Intel Xeon).", "searches for saddles and their ends with a learned potential, and not DFT (72 atoms): 24 s on one shared H100.", "rev-vdW-DF2 force constants of an adsorbate by finite differences in our DFT code, 2 runs (72 atoms): 244 to 256 s each on 16 vCPUs (AMD EPYC)."]}